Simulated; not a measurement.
{"formula": "ZnSeO3", "space_group": "Pbca", "property": "relaxed structure and ground state", "method": {"name": "AM05", "program": "VASP 6.6.1", "in_general": "The crystal is relaxed with density functional theory in VASP, a plane-wave PAW code, using AM05, a GGA functional, with spin. DFT starts from a learned potential's guess (PET-MAD or PET-OMat) where that lies near the starting structure, and from the starting structure too where the guess goes far. A few collinear magnetic orders are tried wherever a moment survives, and the relaxation keeps the starting symmetry unless such an order lowers it. All this is at 0 K, for perfectly ordered crystals, without zero-point energy, spin–orbit coupling, a Hubbard U or long-range dispersion forces. VASP gives the energies, forces and stresses, and our own optimiser moves the atoms and the cell, with the stress corrected for the finite cutoff."}, "structure": {"cell": {"a": 6.267, "b": 11.884, "c": 7.469}, "sites": [["Zn", "8c", 0.1324, 0.0947, 0.1096], ["Se", "8c", 0.1081, 0.1425, 0.5365], ["O", "8c", 0.0168, 0.5937, 0.1582], ["O", "8c", 0.1594, 0.5646, 0.5245], ["O", "8c", 0.2018, 0.2301, 0.9668]], "relaxed_in": "AM05", "starting_structure": "a measured one from the Crystallography Open Database", "before_relaxation": {"space_group": "Pbca", "cell": {"a": 6.225, "b": 11.976, "c": 7.188}, "sites": [["Zn", "8c", 0.1352, 0.0957, 0.1074], ["Se", "8c", 0.1118, 0.1425, 0.5445], ["O", "8c", 0.0154, 0.5932, 0.1518], ["O", "8c", 0.1602, 0.5655, 0.5311], ["O", "8c", 0.202, 0.234, 0.9657]]}}, "values": {"volume_Å3_per_atom": 13.91, "density_g_per_cm3": 4.59, "band_gap_eV": 4.12, "least_direct_gap_eV": 4.13, "magnetic_order": "none"}, "measured": ["Measured at an unlisted temperature: a = 6.225 Å, b = 11.976 Å and c = 7.188 Å (Bensch and Günter, Zeitschrift für Kristallographie 174, 291, 1986; COD 9017370). The relaxed volume is 3.8% larger. In the measured cell, the relaxed fractional coordinates put every atom within 0.07 Å of its measured place."], "notes_on_the_results": {"notes": ["Relaxed ZnSeO₃: space group Pbca, 40 atoms in the primitive cell, 13.91 Å³ per atom, 4.59 g/cm³", "Neighbours: Zn has 5 O at 1.97 to 2.23 Å. Se has 3 O (1 at 1.70, 1 at 1.73 and 1 at 1.75 Å) [SeO₃ trigonal pyramid]. O1 has 1 Se at 1.75 Å and 2 Zn at 1.97 and 2.23 Å. O2 has 1 Se at 1.73 Å and 2 Zn at 2.00 and 2.12 Å. O3 has 1 Se at 1.70 Å and 1 Zn at 1.98 Å (Se–O–Zn 119°). The shortest Zn–Zn distance is 3.24 Å.", "Elemental O couldn't be calculated in AM05, so there is no formation energy.", "Magnetism: no moments survive from a start with parallel spins.", "Band gap (AM05): 4.12 eV, indirect, from a point near k = (0.16, 0, 0.29) to a point near k = (0, 0, 0.27). At their nearest, the two edges' k-points lie 0.16 Å⁻¹ apart. The least direct gap is 4.13 eV, at a point near k = (0, 0, 0.27). Here k is in the reciprocal axes of the conventional cell."]}, "run_times": {"this_calculation": ["The learned potential PET-MAD, first guess at the structure, which DFT may not use (40 atoms): 11 s on 4 vCPUs (Intel Xeon).", "VASP, AM05 single point, 2 runs (40 atoms): 3.7 min (12 k-points, spin-polarised, light settings) and 4.0 min (36 k-points) on 32 vCPUs (AMD EPYC).", "The learned potential PET-OMat, finite-difference Hessian to precondition DFT's relaxation (40 atoms): 17 s on 4 vCPUs (Intel Xeon).", "VASP, AM05 relaxation (40 atoms, 12 k-points, 5 steps): 8.2 min on 32 vCPUs (AMD EPYC).", "VASP, AM05 single point with band energies (40 atoms, 18 k-points, bands at 95 k-points): 15 min on 32 vCPUs (AMD EPYC).", "Together these used 17 vCPU-hours."]}}